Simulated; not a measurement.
{"formula": "Ca4MgAg5", "space_group": "P4/mmm", "property": "relaxed structure and formation energy", "method": {"name": "r²SCAN", "program": "dft", "known_error": "On alloys and other crystals with few anions or none in our tests, it missed measured formation enthalpies by 0.05 eV per atom and volumes by 1.5% on average. Its competing phases and elements may have used any of our builds. Put on one zero, their energies agreed within 0.13 meV per atom in nine of ten, but about one magnetic run in fifty ended in another state."}, "notes": ["A learned potential took the relaxation's first steps, and DFT finished it. No distortion of lower symmetry was looked for, except any that an order of spins or orbitals brings, so the crystal may be unstable against one.", "The hull is built from a list of measured and predicted phases of these elements, in the same method. Most of those were relaxed by a learned potential and then loosely by DFT, which in a few left the potential's cell as it was.", "In our tests the cohesive energies of 22 transition metals missed by 0.4 eV per atom on average, and a compound carries its elements' errors in proportion.", "The states at the Fermi level are averaged over about 0.1 eV.", "A label such as Ca1 counts that element's sites, in the structure's order.", "The formation energy is relative to fcc Ca, hcp Mg and fcc Ag.", "Our list of phases has no other structure of this formula, so none was compared."], "structure": {"cell": {"a": 3.609, "c": 18.134}, "sites": [["Ca", "2g", 0, 0, 0.1882], ["Ca", "2g", 0, 0, 0.3959], ["Mg", "1a", 0, 0, 0], ["Ag", "1d", 0.5, 0.5, 0.5], ["Ag", "2h", 0.5, 0.5, 0.0804], ["Ag", "2h", 0.5, 0.5, 0.2919]], "relaxed_in": "r²SCAN", "before_relaxation": {"source": "a calculated one from the Alexandria database", "space_group": "P4/mmm", "cell": {"a": 3.652, "c": 18.108}, "sites": [["Ca", "2g", 0, 0, 0.1891], ["Ca", "2g", 0, 0, 0.3965], ["Mg", "1a", 0, 0, 0], ["Ag", "1d", 0.5, 0.5, 0.5], ["Ag", "2h", 0.5, 0.5, 0.0814], ["Ag", "2h", 0.5, 0.5, 0.2926]]}}, "values": {"formation_energy_eV_per_atom": -0.252, "energy_above_hull_meV_per_atom": 37, "cohesive_energy_eV_per_atom": 2.69, "band_gap_eV": 0.0, "states_at_fermi_level_per_eV_per_atom": 0.62, "unenhanced_sommerfeld_coefficient_mJ_per_K2_per_mol_of_atoms": 1.47, "density_g_per_cm3": 5.09, "volume_Å3_per_atom": 23.61, "magnetic_order": "none", "dimensions_of_bonding": 3, "is_polar": false, "nearest_neighbours_Å": {"Ag–Ag": 2.91, "Mg–Ag": 2.94, "Ca–Ag": 3.17}, "neighbours": {"Ca1": "8 Ag (4 at 3.17 and 4 at 3.22 Å), 1 Mg at 3.41 Å and 4 Ca at 3.61 Å", "Ca2": "8 Ag at 3.17 Å and 4 Ca at 3.61 Å", "Mg": "8 Ag at 2.94 Å and 2 Ca at 3.41 Å", "Ag1": "8 Ca at 3.17 Å and 4 Ag at 3.61 Å", "Ag2": "1 Ag at 2.91 Å, 4 Mg at 2.94 Å and 4 Ca at 3.22 Å", "Ag3": "8 Ca at 3.17 Å and 4 Ag at 3.61 Å"}, "shortest_distances_of_other_pairs_Å": {"Mg–Mg": 3.61}, "lowest_mixture_of_other_formulas": [{"formula": "CaAg", "space_group": "Pnma", "share_of_atoms": 0.8, "formation_energy_eV_per_atom": -0.308, "structure_is_by_analogy": true}, {"formula": "MgAg", "space_group": "Pm-3m", "share_of_atoms": 0.2, "formation_energy_eV_per_atom": -0.211, "structure_is_from": "the Materials Project"}], "energy_above_that_mixture_meV_per_atom": 37}, "notes_on_the_results": {"notes": ["The CaAg in the mixture lies 2 meV per atom below a measured form, which is in space group Cmcm (COD 1509163).", "The relaxed crystal is itself among the listed phases, one from Alexandria.", "No lower state came from starting with parallel or opposed spins."]}, "run_times": {"relaxation_and_ground_state": ["The learned potential PET-MAD, first guess at the structure, which DFT may not use (10 atoms): 14 s on 4 vCPUs (AMD EPYC).", "r²SCAN single point, 11 runs: from 8 s (10 atoms, 128 k-points, light settings) to 25 s (20 atoms, 64 k-points, spin-polarised, light settings) on 4 vCPUs (AMD EPYC), summing to 3.5 min.", "r²SCAN relaxation (10 atoms, 162 k-points, 4 steps): 9 s on 16 vCPUs (AMD EPYC).", "r²SCAN single point with band energies (10 atoms, 256 k-points, bands at 124 k-points): 14 s on 16 vCPUs (AMD EPYC).", "Together these used 21 vCPU-minutes."]}}